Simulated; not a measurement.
{"formula": "MnH2Se2O8", "space_group": "P2_1/c", "property": "magnetocrystalline anisotropy and orbital moments", "method": {"name": "r²SCAN with spin–orbit coupling, in the projected form, by second variation, without the spins' canting", "program": "dft", "known_error": "On insulators with first-row d³ or high-spin d⁵ ions in our tests, it missed the measured anisotropy by up to 0.35 meV per magnetic atom. On eight of those in the DFT code, second variation missed by up to 0.13 meV, which was half of that crystal's measured value, and gave the wrong sign for one with a tiny anisotropy. r²SCAN has no unique form for spins that can tilt. On 60 random magnets with small cells, in the DFT code but with older PAW data and coarser k-meshes, the spin–orbit part in its multicollinear form, which we trust less, differed from the projected form's by a median of 21%, and had the other sign for 6."}, "notes": ["In the calculated order, spins are opposed in all of the Mn–Mn pairs at 4.89 Å and in none at 5.25 Å. The real crystal's pattern can be another.", "Spin–orbit coupling is added to the collinear state by second variation. In r²SCAN the spin moments within atomic spheres are Mn ±4.21 μB. This calculation leaves out the U, so its moments and gap differ from the ground state's. Without spin–orbit coupling, and on a rough k-mesh, the gap is about 2.3 eV.", "The anisotropy is for 0 K, and includes the dipolar energy.", "The remaining notes are on the crystal's structure and ground state.", "In our tests on oxides of divalent Mn or Ni, the gap in r²SCAN with a U was mostly too narrow, by up to 1.8 eV.", "r²SCAN+U can choose the wrong magnetic order, or give one to a crystal that really has none."], "caution": "Some of these results are doubtful; see the notes after them.", "values": {"anisotropy_constant_MJ_per_m3": 0.0069, "anisotropy_energy_meV_per_magnetic_atom": 0.0072, "easy_axis": "[1 0 0.60]", "hard_axis": "[1 0 −0.95]", "direction_is_clear_of_the_known_error": false}, "structure": {"cell": {"a": 6.894, "b": 10.453, "c": 9.908, "beta": 109.96}, "sites": [["Mn", "4e", 0.1342, 0.0278, 0.3031], ["H", "4e", 0.3, 0.037, 0.8989], ["H", "4e", 0.3104, 0.7124, 0.6938], ["Se", "4e", 0.1301, 0.1805, 0.9863], ["Se", "4e", 0.3411, 0.581, 0.1477], ["O", "4e", 0.0722, 0.6325, 0.6496], ["O", "4e", 0.0941, 0.1679, 0.1389], ["O", "4e", 0.1974, 0.6029, 0.9809], ["O", "4e", 0.1997, 0.5263, 0.2399], ["O", "4e", 0.2046, 0.177, 0.4608], ["O", "4e", 0.3267, 0.0757, 0.9963], ["O", "4e", 0.4311, 0.7294, 0.2158], ["O", "4e", 0.4518, 0.5029, 0.8226]], "relaxed_in": "r²SCAN+U (U = 1.7 eV on Mn)", "starting_structure": "a measured one from the Crystallography Open Database"}, "ground_state": {"method": "r²SCAN+U", "program": "dft", "energy_above_hull_meV_per_atom": 30, "magnetic_order": "antiferromagnetic"}, "notes_on_the_results": {"notes": ["The easiest direction comes out as [1 0 0.60]. Spins along b cost 0.0072 meV per magnetic atom more, and along [1 0 −0.95], the hardest, 0.0486. The barrier between the first two is K = 0.0069 MJ/m³. K is less than semilocal functionals usually miss by in an insulator, so which direction is easier isn't settled.", "In meV per magnetic atom, the energy along b less that along [1 0 0.60] is made of +0.0113 from spin–orbit coupling in second variation and −0.0040 from the dipolar fields between the atoms (without a sample's shape). Half the change in each element's spin–orbit energy is Mn +0.0072, H +0.0000, Se +0.0035, O +0.0007. That splits what two elements cause together equally between them, and would add up to the first part if second order were exact.", "Orbital moments projected on orthogonalised (Löwdin) atomic orbitals are all under 0.002 μB.", "The dipolar part is summed over the spin density of the run without spin–orbit coupling. It leaves out each atom's field on itself, taking an atom to be all the points that lie nearest to it. With touching spheres as the atoms, it would be −0.0048 meV per magnetic atom, in place of −0.0040.", "In its projected form, r²SCAN sees the spin density only along the direction that is being tested, so a tilt of the spins away from that direction has no exchange field. Symmetry lets the spins cant when they lie along some of these directions. The projected form leaves out the energy of that canting, which can exceed the whole anisotropy, and reverse its sign. Second variation in the multicollinear form, which includes canting but can also give an ion a false anisotropy, above all one of spin ½, would make the whole energy along b less that along [1 0 0.60] +0.0088 meV per magnetic atom, in place of +0.0072.", "The finest k-mesh has 96 points, with a smearing of 0.05 eV. The directions are compared by their free energies at that smearing. The PAW data and the cutoff, of 594 eV, are the defaults of the DFT code."]}, "run_times": {"this_property": ["r²SCAN single point (104 atoms, 12 k-points, spin-polarised): 41 s on 16 vCPUs (Intel Xeon).", "NumPy and SciPy, dipolar sum over the spin density: 84 s on 16 vCPUs (Intel Xeon).", "r²SCAN single point with force-theorem magnetic anisotropy, continued from the converged state, 3 runs (104 atoms, 12 k-points, spin-polarised): from 4.7 min to 14 min (96-point k-mesh for the non-self-consistent bands) on 16 vCPUs (Intel Xeon), summing to 28 min.", "Together these used 7.9 vCPU-hours."]}}